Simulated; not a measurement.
{"formula": "(NH4)2Cd3(SO4)3(OH)2·2H2O", "space_group": "Cmc2_1", "property": "Bader charges", "method": {"name": "r²SCAN+rVV10, with Bader's analysis of the density", "program": "our DFT code", "known_error": "In our tests on over 100 crystals, our DFT code's and VASP's mean charges of an element differed by 0.01 e in the median, and by about 0.3 e at most, in perchlorates, where our DFT code's match a calculation with all the electrons."}, "notes": ["Sites are numbered by element in the order of the structure's list, and are given only where an element's atoms differ by 0.05 e or more.", "A Bader charge is not an oxidation state: in a salt it's usually smaller, and in an alloy it also counts how the atoms share the space.", "Our own script averages the atoms' charges, and gives any maximum of the density on a bond between two like atoms of a non-metal or metalloid to those atoms.", "The remaining notes are on the crystal's structure and ground state.", "The gap in r²SCAN+rVV10 is typically 20 to 30% too narrow, by our tests."], "structure": {"cell": {"a": 18.59, "b": 7.877, "c": 9.93}, "sites": [["N", "8b", 0.1881, 0.0467, -0.0126], ["H", "4a", 0, 0.1799, 0.5259], ["H", "4a", 0, 0.4757, 0.7751], ["H", "8b", 0.0963, 0.1706, 0.7219], ["H", "8b", 0.1737, 0.0308, 0.5666], ["H", "8b", 0.1759, 0.2453, 0.7215], ["H", "8b", 0.176, 0.1707, 0.0091], ["H", "8b", 0.1602, 0.0053, 0.9042], ["H", "8b", 0.242, -0.0355, 0.4662], ["Cd", "4a", 0, 0.1882, 0.2631], ["Cd", "8b", 0.0901, 0.4521, 0.5566], ["S", "4a", 0, 0.1971, 0.9287], ["S", "8b", 0.1796, 0.2903, 0.2727], ["O", "4a", 0, 0.0762, 0.0431], ["O", "4a", 0, 0.1011, 0.7985], ["O", "4a", 0, 0.2858, 0.4758], ["O", "4a", 0, 0.4576, 0.1934], ["O", "8b", 0.0653, 0.3042, 0.9307], ["O", "8b", 0.1234, 0.1545, 0.2737], ["O", "8b", 0.1342, 0.2133, 0.6635], ["O", "8b", 0.1648, 0.4161, 0.3799], ["O", "8b", 0.1796, 0.3759, 0.1391], ["O", "8b", 0.2496, 0.2096, 0.2968]], "relaxed_in": "r²SCAN+rVV10", "starting_structure": "a measured one from the Crystallography Open Database"}, "values": {"mean_charges_e": {"N": -1.17, "H": 0.56, "Cd": 1.42, "S": 4.06, "O": -1.37}, "charges_of_unlike_sites_e": {"H1": 0.6, "H2": 0.58, "H3": 0.62, "H4": 0.51, "H5": 0.66, "H6": 0.5, "H7": 0.49, "H8": 0.51, "O1": -1.41, "O2": -1.41, "O3": -1.23, "O4": -1.22, "O5": -1.42, "O6": -1.41, "O7": -1.24, "O8": -1.41, "O9": -1.41, "O10": -1.42}, "mean_basin_volumes_Å3": {"N": 14.8, "H": 2.3, "Cd": 14.5, "S": 3.5, "O": 15.5}}, "ground_state": {"method": "r²SCAN+rVV10", "program": "our DFT code", "energy_above_hull_meV_per_atom": 0, "magnetic_order": "none"}, "run_times": {"this_property": ["Our DFT code, r²SCAN+rVV10 single point with Bader charges (76 atoms, 48 k-points): 55 s on 16 vCPUs (AMD EPYC)."]}}